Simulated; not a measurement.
{"formula": "Na2LiMgH5", "space_group": "Cmc2_1", "property": "band gap", "method": {"name": "HSE06, without phonons or spin–orbit coupling, but for the values that name the coupling", "program": "dft", "known_error": "In our tests on 150 semiconductors to which it gave 1 to 4 eV, HSE06 missed the measured gap by 0.3 eV on average, and was up to about 1 eV too narrow in ionic ones."}, "notes": ["HSE06's band edges were sought on its k-mesh, at points where the ground state's bands lie at or near their edges, and where its own levels pointed to a narrower gap. So a place that symmetry doesn't fix is usually taken from those bands, and is only rough.", "Coordinates of k are in the reciprocal axes of the conventional cell."], "values": {"band_gap_eV": 3.75, "gap_type": "indirect", "valence_top_at": "near k = (0.44, 1, 0)", "conduction_bottom_at": "near k = (0.52, 0, 0)", "least_direct_gap_eV": 3.79, "least_direct_gap_at": "near k = (0.52, 0, 0)", "band_gap_with_spin_orbit_eV": 3.75}, "structure": {"cell": {"a": 3.239, "b": 12.491, "c": 10.392}, "sites": [["Na", "4a", 0, 0.1024, 0], ["Na", "4a", 0, 0.1527, 0.3815], ["Li", "4a", 0, 0.2275, 0.6497], ["Mg", "4a", 0, 0.458, 0.2181], ["H", "4a", 0, 0.0618, 0.6341], ["H", "4a", 0, 0.2774, 0.0182], ["H", "4a", 0, 0.3085, 0.2669], ["H", "4a", 0, 0.3879, 0.6695], ["H", "4a", 0, 0.499, 0.8918]], "relaxed_in": "r²SCAN", "starting_structure": "a calculated one from the Alexandria database"}, "ground_state": {"method": "r²SCAN", "program": "dft", "energy_above_hull_meV_per_atom": 58, "band_gap_eV": 3.28, "magnetic_order": "none"}, "notes_on_the_results": {"notes": ["At their nearest, the two edges' k-points lie 0.08 Å⁻¹ apart.", "Spin–orbit coupling doesn't change the gap in r²SCAN on this structure, and so is taken not to change HSE06's."]}, "run_times": {"this_property": ["HSE06 single point with band energies (18 atoms, 24 k-points, bands at 5 k-points): 14 s on 16 vCPUs (Intel Xeon).", "r²SCAN+SOC single point with band energies (18 atoms, 81 k-points, with a search for the band edges over many further k-points): 20 s on 16 vCPUs (Intel Xeon).", "Together these used 9.1 vCPU-minutes.", "Of these, the runs added for a study of the band edges with spin–orbit coupling (methods run: r²SCAN+SOC) used 5.3 vCPU-minutes.", "A calculation may also rest on runs that weren't added for it."]}}